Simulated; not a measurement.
{"series": "The resistivity of Mn in place of an atom in conductors for wiring (those whose own defects typically add over 60 µΩ·cm per at.%)", "what_changes": "the conductor, and the site in a compound", "about": "These values are gathered from the members' own records, and the series may have further members that aren't given here. A pair of members is compared in the methods that have both. The methods disagree on it if two put it in opposite orders, each by more than any stated margin, and it's otherwise too close to tell if one is within that margin. Signs are counted likewise. A percentage is null where the mean size is within the margin. Agreement between methods doesn't show that they're right.", "quantities": [{"quantity": "the added resistivity in the dilute limit, in µΩ·cm per at.%, as a mean over directions", "methods_and_checks": ["The cold residual resistivity of a lone relaxed defect, by plane-wave PAW DFT, with no spin–orbit coupling. This method passed its lab check on elemental metals. The main method differed from the measured residual resistivities of 67 solutes and vacancies, in 12 elemental metals, by 30% on average, where our limit for passing is 35%. The 6 vacancies were off by a factor of 1.6 on average (5 too high), and the 12 solutes in cobalt by a factor of 1.6 on average (11 too low). The worst was a magnetic solute, too low by a factor of 4.9 in r²SCAN, but within a quarter in three other functionals. The main method differed from 6 less certain values, among them Ru's only two, by a factor of 2.3 on average. We found no measurement for Rh, Ir or a compound."], "members": [{"member": "CoSi: Mn on the Co site", "note": "Its final runs have a smearing of 0.03 eV, in place of our usual 0.1, unless this note says otherwise. Defects add very much in this crystal, as they do in semimetals. The value is only the slope at vanishing concentration, with the pure, cold crystal's Fermi level. A whole at.% would shift and blur the bands, and may add far less, as it may at room temperature. The small cell's value is 24% lower, so the large one's may not have converged. It has a moment only in r²SCAN, and r²SCAN tends to overstate metals' moments.", "r²SCAN": 354.0, "PBEsol": 1050.0, "RPBE": 1020.0}, {"member": "CoSi: Mn on the Si site", "note": "Its final runs have a smearing of 0.03 eV, in place of our usual 0.1, unless this note says otherwise. Defects add very much in this crystal, as they do in semimetals. The value is only the slope at vanishing concentration, with the pure, cold crystal's Fermi level. A whole at.% would shift and blur the bands, and may add far less, as it may at room temperature. The functionals differ widely here. A magnetic defect's scattering depends on how near each puts its spin-split levels to the Fermi level, so the first one's value is no surer than the others'.", "r²SCAN": 667.0, "PBEsol": 207.0, "RPBE": 272.0}, {"member": "MoSi2: Mn on the Mo site", "r²SCAN": 18.3, "PBEsol": 35.0, "RPBE": 33.5}, {"member": "MoSi2: Mn on the Si site", "r²SCAN": 65.0, "PBEsol": 57.9, "RPBE": 59.0}], "agreement": {"margin": 0.1, "PBEsol against r²SCAN": {"on_each_member's_sign": {"agree": 4, "disagree": 0}, "on_each_pair's_order": {"agree": 5, "disagree": 1}, "mean_difference": 61.4, "mean_absolute_difference_as_percent_of_the_mean_size": 106.8, "mean_absolute_difference_in_changes_between_members_as_percent_of_their_mean_size": 156.2}, "RPBE against r²SCAN": {"on_each_member's_sign": {"agree": 4, "disagree": 0}, "on_each_pair's_order": {"agree": 5, "disagree": 1}, "mean_difference": 70.0, "mean_absolute_difference_as_percent_of_the_mean_size": 98.0, "mean_absolute_difference_in_changes_between_members_as_percent_of_their_mean_size": 143.4}}}]}